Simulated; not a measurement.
{"formula": "BaYFe2O5", "space_group": "P4/mmm", "property": "Bader charges", "method": {"name": "r²SCAN+U (U = 2.5 eV on Fe), with Bader's analysis of the density", "program": "our DFT code", "known_error": "In our tests on over 100 crystals, our DFT code's and VASP's mean charges of an element differed by 0.01 e in the median, and by about 0.3 e at most, in perchlorates, where our DFT code's match a calculation with all the electrons."}, "notes": ["A Bader charge is not an oxidation state: in a salt it's usually smaller, and in an alloy it also counts how the atoms share the space.", "Our own script averages the atoms' charges, and gives any maximum of the density on a bond between two like atoms of a non-metal or metalloid to those atoms.", "The remaining notes are on the crystal's structure and ground state.", "A measured crystal that otherwise matches it is reported with a distortion to a lower symmetry, which the calculated one lacks.", "In our tests on oxides, the gap in r²SCAN with a U missed measured ones by 0.5 eV on average, and was about as often too wide as too narrow.", "r²SCAN+U can choose the wrong magnetic order, or give one to a crystal that really has none."], "caution": "The crystal's structure or ground state is in some doubt; see the notes after the results.", "structure": {"cell": {"a": 3.931, "c": 7.463}, "sites": [["Ba", "1a", 0, 0, 0], ["Y", "1b", 0, 0, 0.5], ["Fe", "2h", 0.5, 0.5, 0.2726], ["O", "1c", 0.5, 0.5, 0], ["O", "4i", 0, 0.5, 0.312]], "relaxed_in": "r²SCAN+U (U = 2.5 eV on Fe)", "starting_structure": "a calculated one from the Materials Project"}, "values": {"mean_charges_e": {"Ba": 1.56, "Y": 2.23, "Fe": 1.59, "O": -1.39}, "mean_basin_volumes_Å3": {"Ba": 21.8, "Y": 12.1, "Fe": 9.2, "O": 12.6}}, "ground_state": {"method": "r²SCAN+U", "program": "our DFT code", "energy_above_hull_meV_per_atom": 36, "magnetic_order": "antiferromagnetic"}, "notes_on_the_results": {"notes": ["The remaining notes are on the crystal's structure and ground state.", "Another structure of this formula, one from the Materials Project in space group Pmma, lies 17 meV per atom below the crystal.", "The lowest calculated mixture of competing phases rests on the fitted energy of Fe, with which that metal's compounds are usually off by 0.1 eV for each of its atoms, and seldom by over 0.3. Alloys and other metal-rich compounds of Fe are left out in r²SCAN+U, and one of them might lower the mixture."]}, "run_times": {"this_property": ["Our DFT code, r²SCAN+U single point with Bader charges (18 atoms, 200 k-points, spin-polarised): 22 s on 16 vCPUs (AMD EPYC)."]}}